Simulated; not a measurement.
{"formula": "Ca5Sn3H", "space_group": "I4/mcm", "property": "electric field gradients and quadrupole couplings", "method": {"name": "r²SCAN", "program": "dft", "known_error": "In our tests on 74 crystals, none a known magnet or with a U, 83 quadrupole couplings lay typically 10% from the measured ones, but small ones can be far off, and in four salts with nearly degenerate d orbitals Fe's Mössbauer splittings were mostly 1.6 to 3 times too large."}, "notes": ["The gradients are for atoms at rest. Vzz is the tensor's principal value of largest size. A coupling is the size of eQVzz/h, for the isotope's tabulated quadrupole moment Q (Stone, IAEA, INDC(NDS)-0833, 2021). A site's number counts its element's sites in the structure's order.", "Spin–orbit coupling is left out, which can move the gradients at and beside Sn. In our tests it moved some heavy elements' by next to nothing, and Bi's in Bi₂Se₃ by over half.", "The gradients are those of the magnetic state, whose order, uneven filling of the orbitals or slight distortion can give a site a gradient or an asymmetry that the structure's symmetry forbids. Where it makes a site's atoms differ, the largest is given. An NQR line leaves out the hyperfine field of that order, which would split it.", "Our tests had no ²H."], "caution": "Some of these results are doubtful; see the notes after them.", "structure": {"cell": {"a": 8.163, "c": 14.96}, "sites": [["Ca", "4c", 0, 0, 0], ["Ca", "16l", 0.1617, 0.6617, 0.1517], ["Sn", "4a", 0, 0, 0.25], ["Sn", "8h", 0.3742, 0.8742, 0], ["H", "4b", 0, 0.5, 0.25]], "relaxed_in": "r²SCAN", "starting_structure": "a calculated one from the Materials Project"}, "values": {"sites": {"Ca1": {"Vzz_1e21_V_per_m2": 2.96, "asymmetry": 0.0, "Vzz_axis": "along c", "isotope": "43Ca", "quadrupole_coupling_size_MHz": 2.92, "highest_NQR_line_MHz": 0.625}, "Ca2": {"Vzz_1e21_V_per_m2": 0.48, "asymmetry": 0.89, "Vzz_axis": "at 57° to the line to its nearest atom, an H", "isotope": "43Ca", "quadrupole_coupling_size_MHz": 0.475, "highest_NQR_line_MHz": 0.093}, "Sn1": {"Vzz_1e21_V_per_m2": 9.7, "asymmetry": 0.0}, "Sn2": {"Vzz_1e21_V_per_m2": 15.6, "asymmetry": 0.24}, "H": {"Vzz_1e21_V_per_m2": 0.05, "asymmetry": 0.0, "isotope": "2H", "quadrupole_coupling_size_MHz": 0.0036, "highest_NQR_line_MHz": 0.0027}}}, "ground_state": {"method": "r²SCAN", "program": "dft", "energy_above_hull_meV_per_atom": 0, "magnetic_order": "ferromagnetic", "kind_of_order_is_decided_in_this_method": false}, "notes_on_the_results": {"notes": ["At Sn1, Sn2 and H, a coarser mesh of k-points may change the gradient by up to a quarter, or by 0.04 × 10²¹ V/m² where it is small.", "Where the asymmetry is near 1, Vzz's sign and axis say little.", "The remaining notes are on the crystal's structure and ground state.", "The magnetic order is undecided, since the lowest states are too close to rank with confidence. DFT often gives a metal weak moments that the real one lacks, so this one's may not be real."]}, "run_times": {"this_property": ["r²SCAN single point with electric field gradients, 2 runs (18 atoms, spin-polarised): 39 s (200 k-points) and 59 s (432 k-points) on 16 vCPUs (AMD EPYC)."]}}